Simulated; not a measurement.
{"formula": "Lu2WO6", "space_group": "P2/c", "property": "self-trapping of a carrier as a small polaron", "of": {"carrier": "hole"}, "method": {"name": "r²SCAN supercell at one k-point, searched from several distortions in PBEsol, with the carrier's self-interaction avoided by taking its energy from an orbital of the distorted, neutral cell and its forces from a run with a twentieth of it, and corrected for the cell's size", "program": "VASP 6.6.1, with our DFT code for the permittivities, and pydefect 0.10.1 for the correction", "known_error": "In 34 cases in oxides and halides, of which only three were free holes, it agreed with measurement on whether a carrier traps itself."}, "notes": ["The values leave out spin–orbit coupling.", "The remaining notes are on the crystal's structure and ground state.", "In a wide-gap oxide of Ti, V, Nb, Ta, Mo or W, the gap in r²SCAN is typically 0 to 15% below the measured edge of absorption, by our tests.", "With spin–orbit coupling a gap in r²SCAN is usually too narrow, so it needn't be nearer the real one than the gap without."], "caution": "The crystal's structure or ground state is in some doubt; see the notes after the results.", "structure": {"cell": {"a": 7.536, "b": 5.258, "c": 11.195, "beta": 104.74}, "sites": [["Lu", "2e", 0, 0.1833, 0.25], ["Lu", "2f", 0.5, 0.2395, 0.25], ["Lu", "4g", 0.2963, 0.3167, 0.9213], ["W", "4g", 0.2213, 0.2438, 0.6132], ["O", "4g", 0.012, 0.142, 0.8863], ["O", "4g", 0.1326, 0.3466, 0.4499], ["O", "4g", 0.2105, 0.4827, 0.2291], ["O", "4g", 0.2894, 0.036, 0.7744], ["O", "4g", 0.3476, 0.0332, 0.0696], ["O", "4g", 0.4396, 0.4588, 0.604]], "relaxed_in": "r²SCAN", "starting_structure": "a measured one from the Crystallography Open Database"}, "values": {"trapping_energy_eV": null}, "ground_state": {"method": "r²SCAN", "program": "our DFT code", "energy_above_hull_meV_per_atom": 0, "magnetic_order": "none"}, "notes_on_the_results": {"notes": ["The supercell has 72 atoms, and its images lie 9.2 Å apart. In that cell, at one mean-value k-point, away from Γ, VASP relaxed six starting distortions with PBEsol, and then with r²SCAN the two lowest that stayed localised. In r²SCAN, at that k-point, the undistorted cell's highest filled orbital is 72% on O and 27% on Lu, counting only what lies within spheres about the atoms. The hole's level is the energy of the highest filled orbital of the distorted, neutral cell.", "Self-trapping energy: not settled, since r²SCAN puts Lu's 4f levels so high that they make much of the valence-band top, from which the hole's energy is counted.", "In the lowest state whose relaxation finished in r²SCAN, the hole traps itself and gains 0.54 eV over a free one at the valence-band top, and its level lies 1.73 eV above that edge. These numbers, and the structure below, are only for information and may be wrong.", "The carrier is shared by two O, which close from 2.47 to 2.20 Å and hold 40% and 36% of its orbital.", "These energies already include pydefect's correction for the cell's small size, mostly for the ions' polarisation beyond it. It lowers the hole's energy by 0.31 eV and deepens its level by 0.64 eV, but those parts depend on the supercell. The correction uses a high-frequency permittivity of 4.5 to 4.9 by axis, and a static permittivity of 16 to 29 by axis.", "The remaining notes are on the crystal's structure and ground state.", "Learned potentials relaxed some other structures of this formula and put them higher, and DFT didn't calculate them, so one may still be lower.", "The ground state's band edges weren't searched for again with spin–orbit coupling, so its gap with that may be too wide."]}, "run_times": {"this_property": ["Our DFT code, r²SCAN single point (36 atoms, 24 k-points): 49 s on 4 vCPUs (Intel Xeon Platinum 8488C).", "Our DFT code, r²SCAN DFPT Γ-point phonons, permittivity and Born charges with their ground state (36 atoms, 24 k-points, further k-points of its own for the field's response): 1.8 min on 16 vCPUs (AMD EPYC).", "pydefect, finite-size charge corrections, 8 runs: 3 to 6 s each on 4 vCPUs (AMD EPYC), summing to 37 s."]}}